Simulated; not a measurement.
{"title": "Si(SiH₃)₄(g) + H* → Si(SiH₃)₃* + SiH₄(g), at a surface Ge atom on H-covered Ge(111)", "sort": "exchange with a surface group", "process": "epitaxy on Ge from the vapour, or its doping, pretreatment or contamination", "equation": "Si(SiH₃)₄(g) + H* → Si(SiH₃)₃* + SiH₄(g)", "surface": "H-covered Ge(111): unreconstructed. Each dangling bond bears H. The site is a surface Ge atom. In the equation, * marks a group on the surface.", "molecules": ["neopentasilane"], "series": [{"series": "exchange with a surface group, as the reaction changes (crystal: Ge; face: (111); cover of the other sites: H; at a surface Ge atom)", "what_changes": "the reaction", "here": "Si(SiH₃)₄(g) + H* → Si(SiH₃)₃* + SiH₄(g)"}, {"series": "exchange with a surface group, as the crystal changes (reaction: Si(SiH₃)₄(g) + H* → Si(SiH₃)₃* + SiH₄(g); face: (111); cover of the other sites: H)", "what_changes": "the crystal", "here": "Ge, at a surface Ge atom"}, {"series": "exchange with a surface group, as the face changes (reaction: Si(SiH₃)₄(g) + H* → Si(SiH₃)₃* + SiH₄(g); crystal: Ge; cover of the other sites: H; at a surface Ge atom)", "what_changes": "the face", "here": "(111)"}], "method": {"slab": "The slab has 8 atomic layers, and was built at the bulk's r²SCAN+rVV10 lattice constants. Its lowest two layers are held, as is the underside's ending of H. The top's reconstruction and cover were chosen, and weren't tested against others. For this record DFT relaxed all but the 27 held atoms of the slab's 90 (Ge₇₂H₁₈), in a periodic cell of 12.00 by 12.00 Å at 120° (1.25 nm²) that is 30 Å high.", "dft": "Plane-wave PAW DFT in our DFT code, with a cutoff of 510 eV (around which the plane waves fade out), a 2×2 mesh of k-points shifted from Γ by 0.5 and 0.5 of a step, Gaussian smearing of 0.02 eV and a dipole correction. Each gas is one molecule in a box, at the same cutoff. Structures were converged on r²SCAN+rVV10's own forces, to 0.03 eV/Å unless a doubt says otherwise, by our optimiser, in which a learned potential only chooses the next point. Each energy is then a single point with a search for lower electronic states, magnetic ones included. The values in HSE06-D3(BJ), rev-vdW-DF2, RPBE and ωB97M-V are such single points on r²SCAN+rVV10's structures, and not those methods' own minima or saddles. RPBE has no dispersion term, so can put a state that dispersion binds, as it does a large adsorbed molecule, far too high.", "search": "Paths were searched with the potential PET-MAD (PET-MAD-S 1.6, learned from r²SCAN without spin), with D3(BJ) added. From 1 choice of reacting atoms it relaxed 240 poses with the bonds half made, tried to climb from 10 of them to saddles, and drove the bonds from 78 other starts, and found 0 paths. A path, or another reaction altogether, may exist.", "warnings": "The optimiser's points go through the program's interface for dynamics, which can warn of a trajectory's energy whenever the search jumps to an unrelated structure. A real change of electronic state at a given structure shows against its single point, and is then listed as a doubt."}, "known_errors": ["This sort of step hasn't been checked against measurements. Where 17 of our saddles' energies from the gas were set against experiments, mostly for small molecules on silicon and metals, r²SCAN+rVV10 was off by 0.38 eV on average (70% of their mean size), and too low in 16. On the same structures the error was 0.30 eV (55%) in rev-vdW-DF2, 0.28 eV (51%) in RPBE.", "In 94 random steps of this kind, a second search with two to four times the tries found a path more than 0.1 eV lower, or one with no barrier, in 6, where barriers averaged 1.0 eV. Six slower ones hadn't ended, and neither search can find a mechanism that wasn't among its routes.", "On our structures, mostly of non-metals, VASP's single points repeated 133 of r²SCAN+rVV10's barriers to 0.008 eV on average (1% of their mean size), and 159 reaction energies to 0.012 eV (1%). A finer k-mesh moved such values by under 0.01 eV on average (under 1%), and by 0.17 eV at most.", "Energies are electronic ones, extrapolated to no smearing, with no zero-point, thermal or entropy terms and no spin–orbit coupling. They hold for this slab and coverage, and the slab's size wasn't varied for this case."], "reacting_bonds": {"where_the_product's_search_began": "the two bonds swap partners", "bonds_to_form": ["Si91–Ge5", "Si92–H89"], "bonds_to_break": ["Si91–Si92", "Ge5–H89"]}, "outcome": "No path for this step was found, so the barrier is unknown. One search ended thus: “The search with the potential found no path.” The product is the lowest that a separate search with the potential found, relaxed by DFT.", "values": [{"quantity": "barrier", "definition": "No path was found.", "eV": null}, {"quantity": "reaction energy", "definition": "The energy of the products apart less that of the reactants apart. It's negative where the step releases energy.", "eV": {"r²SCAN+rVV10": -0.53, "HSE06-D3(BJ)": -0.82, "rev-vdW-DF2": -0.57, "RPBE": 0.22, "ωB97M-V": -0.7}, "agreement": "The slab's 4 methods with dispersion agree on the sign, and span 0.29 eV, or 55% of r²SCAN+rVV10's value. RPBE, without dispersion, has the opposite sign to r²SCAN+rVV10."}], "states": {"about": "All of these are r²SCAN+rVV10's, unless a key names another method. An atom's number is its place in the cell, and a bonded neighbour is any atom within about 1.3 times the sum of the covalent radii, which at a saddle can be a mere contact. Stiff vibrations are the harmonic ones above 1300 cm⁻¹, of the atoms around the reacting bonds alone. Bader's charges are left out where their basins were doubtful, and on a slab with covalent bonds between like atoms, where their signs can mislead. Löwdin's are on another scale, and are too positive by the electrons that their orbitals miss, as their mean shows. A slab's gap and edges are those of the whole thin slab at its k-points, surface states and underside included, so they aren't the material's own. Those points omit Γ, so they can overstate even the slab's gap, and serve only to compare states. Where a molecule has no bound empty level, its LUMO is a state of its box. The dipole is the whole cell's, and is positive where its positive end is on top.", "in_order": [{"state": "the surface before the step", "is": "a minimum", "lengths_Å": {"Ge5–H89": 1.54}, "stiff_vibrations_per_cm": [2036], "bonded_neighbours_Å": {"Ge5": "H89 1.54, Ge14 2.44, Ge18 2.44, Ge17 2.44", "H89": "Ge5 1.54"}, "loewdin_charges_e": {"Ge5": 0.1, "H89": -0.02, "mean of all atoms": 0.03}, "gap_eV": {"r²SCAN+rVV10": 1.32, "HSE06-D3(BJ)": 1.65}, "band_edges_from_the_vacuum_eV": {"r²SCAN+rVV10": {"highest_filled": -4.62, "lowest_empty": -3.3}, "HSE06-D3(BJ)": {"highest_filled": -4.78, "lowest_empty": -3.13}}, "dipole_e_Å": 0.01}, {"state": "the arriving gas", "is": "a molecule of Si₅H₁₂", "lengths_Å": {"Si91–Si92": 2.34}, "stiff_vibrations_per_cm": [2206, 2215, 2215], "bonded_neighbours_Å": {"Si91": "Si100 2.34, Si104 2.34, Si96 2.34, Si92 2.34", "Si92": "H94 1.49, H95 1.49, H93 1.49, Si91 2.34"}, "loewdin_charges_e": {"Si91": -0.07, "Si92": 0.41, "mean of all atoms": 0.05}, "homo_lumo_gap_eV": {"r²SCAN+rVV10": 6.25, "HSE06-D3(BJ)": 6.84}}, {"state": "the surface after the step", "is": "a minimum", "lengths_Å": {"Si91–Ge5": 2.41}, "bonded_neighbours_Å": {"Ge5": "Si91 2.41, Ge18 2.45, Ge14 2.45, Ge17 2.46", "Si91": "Si96 2.34, Si104 2.34, Si100 2.34, Ge5 2.41"}, "loewdin_charges_e": {"Ge5": 0.01, "Si91": -0.04, "mean of all atoms": 0.03}, "gap_eV": {"r²SCAN+rVV10": 1.31, "HSE06-D3(BJ)": 1.65}, "band_edges_from_the_vacuum_eV": {"r²SCAN+rVV10": {"highest_filled": -4.7, "lowest_empty": -3.39}, "HSE06-D3(BJ)": {"highest_filled": -4.88, "lowest_empty": -3.24}}, "dipole_e_Å": -0.04}, {"state": "the leaving gas", "is": "a molecule of SiH₄", "lengths_Å": {"Si92–H89": 1.48}, "stiff_vibrations_per_cm": [2237, 2242, 2242, 2243], "bonded_neighbours_Å": {"H89": "Si92 1.48", "Si92": "H93 1.48, H94 1.48, H95 1.48, H89 1.48"}, "loewdin_charges_e": {"H89": -0.08, "Si92": 0.56, "mean of all atoms": 0.05}, "homo_lumo_gap_eV": {"r²SCAN+rVV10": 8.81, "HSE06-D3(BJ)": 9.02}}]}, "structures": {"about": "Positions in Å of the reacting groups and the atoms that hold them, with the vacuum along +z. The slab is periodic in its plane, so two bonded atoms may be printed a cell apart. The minima and saddles are r²SCAN+rVV10's.", "the surface before the step": "Ge5 2.01 5.77 18.10; Ge14 2.01 3.46 17.32; Ge17 0.01 6.92 17.32; Ge18 4.01 6.92 17.32; H89 2.01 5.77 19.64", "the surface after the step": "Ge5 2.01 5.77 18.21; Ge14 2.01 3.47 17.35; Ge17 0.02 6.92 17.34; Ge18 4.00 6.92 17.34; Si91 2.02 5.77 20.61; Si96 -0.03 5.37 21.68; H97 -0.91 6.57 21.65; H98 -0.77 4.21 21.12; H99 0.30 5.07 23.10; Si100 3.39 4.19 21.67; H101 3.49 4.64 23.09; H102 2.79 2.84 21.66; H103 4.76 4.13 21.11; Si104 2.70 7.75 21.68; H105 2.27 7.60 23.09; H106 4.17 7.91 21.65; H107 2.06 8.96 21.12"}, "run_times": ["relaxations with the learned potential PET-MAD and D3(BJ) (90 atoms): 14 s on 8 vCPUs (Intel Xeon).", "search for the step's paths with the learned potential PET-MAD and D3(BJ), 2 runs (107 atoms): 6,217 to 8,697 s each on 16 vCPUs (AMD EPYC).", "r²SCAN+rVV10 relaxation in our DFT code, with the learned potential PET-MAD choosing the steps, 6 runs (90 to 107 atoms): 57 to 447 s each on 16 vCPUs (AMD EPYC, Intel Xeon).", "r²SCAN+rVV10 single point in our DFT code, with a search for lower electronic states, 6 runs (90 to 107 atoms): 137 to 328 s each on 16 vCPUs (AMD EPYC, AMD EPYC 9755, Intel Xeon 6975P-C).", "r²SCAN+rVV10 relaxation of a molecule in our DFT code, with the learned potential PET-MAD choosing the steps, 2 runs (5 to 17 atoms): 42 to 81 s each on 8 vCPUs (Intel Xeon).", "r²SCAN+rVV10 single point of a molecule in our DFT code, with a search for lower electronic states, 2 runs (5 to 17 atoms): 50 to 62 s each on 8 vCPUs (Intel Xeon).", "r²SCAN+rVV10 search for saddles and their ends in our DFT code, with the learned potential PET-MAD choosing the steps (107 atoms): 9,626 s on 16 vCPUs (AMD EPYC).", "search for the lowest product with the learned potential PET-MAD and D3(BJ) (107 atoms): 407 s on 16 vCPUs (AMD EPYC).", "rev-vdW-DF2 single point of a molecule in our DFT code, with a search for lower electronic states, 2 runs (5 to 17 atoms): 24 to 40 s each on 8 vCPUs (Intel Xeon).", "RPBE single point of a molecule in our DFT code, with a search for lower electronic states, 2 runs (5 to 17 atoms): 18 to 24 s each on 8 vCPUs (Intel Xeon).", "HSE06-D3(BJ) single point of a molecule in our DFT code, with a search for lower electronic states, 2 runs (5 to 17 atoms): 43 to 49 s each on 8 vCPUs (Intel Xeon).", "ωB97M-V single point of a molecule in our DFT code, with a search for lower electronic states, 2 runs (5 to 17 atoms): 108 to 479 s each on 8 vCPUs (Intel Xeon).", "rev-vdW-DF2 single point in our DFT code, with a search for lower electronic states, 5 runs (90 to 107 atoms): 99 to 257 s each on 16 vCPUs (AMD EPYC, Intel Xeon 6975P-C, Intel Xeon Platinum 8488C).", "RPBE single point in our DFT code, with a search for lower electronic states, 5 runs (90 to 107 atoms): 69 to 168 s each on 16 vCPUs (AMD EPYC, Intel Xeon, Intel Xeon 6975P-C).", "HSE06-D3(BJ) single point in our DFT code, with a search for lower electronic states (90 atoms): 1,370 s on 16 vCPUs (Intel Xeon).", "a run of our DFT code that needed more memory (90 atoms): 2,350 s on 16 vCPUs (AMD EPYC 9755).", "ωB97M-V single point in our DFT code, with a search for lower electronic states (90 atoms): 4,627 s on 32 vCPUs (Intel Xeon).", "HSE06-D3(BJ) single point in our DFT code, with a search for lower electronic states, 3 runs (102 to 107 atoms): 29 to 32 s each on one H100.", "ωB97M-V single point in our DFT code, with a search for lower electronic states, 3 runs (102 to 107 atoms): 77 to 85 s each on one H100.", "r²SCAN+rVV10 force constants by finite differences in our DFT code, 5 runs (90 to 107 atoms): 369 to 2,447 s each on 16 vCPUs (AMD EPYC, AMD EPYC 9755, Intel Xeon, Intel Xeon Platinum 8488C).", "r²SCAN+rVV10 force constants by finite differences in our DFT code, 2 runs (5 to 17 atoms): 155 to 520 s each on 8 vCPUs (Intel Xeon).", "HSE06-D3(BJ) single point in our DFT code, with a search for lower electronic states (90 atoms): 29 s on one H200.", "ωB97M-V single point in our DFT code, with a search for lower electronic states (90 atoms): 3,566 s on 16 vCPUs (AMD EPYC)."]}